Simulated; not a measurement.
{"formula": "Zr3As", "space_group": "P4_2/n", "property": "electric field gradients and quadrupole couplings", "method": {"name": "r²SCAN", "program": "dft", "known_error": "In our tests on 74 crystals, 83 quadrupole couplings of various elements lay typically 10% from the measured ones, and within 25% four times in five, though small ones can be far off."}, "notes": ["The gradients are for atoms at rest. Vzz is the tensor's principal value of largest size. A coupling is the size of eQVzz/h, for the isotope's tabulated quadrupole moment Q (Stone, IAEA, INDC(NDS)-0833, 2021). A site's number counts its element's sites in the structure's order."], "caution": "Some of these results are doubtful; see the notes after them.", "structure": {"origin_choice": 2, "cell": {"a": 11.022, "c": 5.471}, "sites": [["Zr", "8g", 0.0347, 0.5689, 0.2385], ["Zr", "8g", 0.1107, 0.2234, 0.0337], ["Zr", "8g", 0.1445, 0.6667, 0.7124], ["As", "8g", 0.0443, 0.2096, 0.5388]], "relaxed_in": "r²SCAN", "starting_structure": "a calculated one from the Materials Project"}, "values": {"sites": {"Zr1": {"Vzz_1e21_V_per_m2": -4.96, "asymmetry": 0.58, "isotope": "91Zr", "quadrupole_coupling_size_MHz": 21.1, "highest_NQR_line_MHz": 5.98}, "Zr2": {"Vzz_1e21_V_per_m2": -7.63, "asymmetry": 0.15, "isotope": "91Zr", "quadrupole_coupling_size_MHz": 32.5, "highest_NQR_line_MHz": 9.7}, "Zr3": {"Vzz_1e21_V_per_m2": 7.59, "asymmetry": 0.48, "isotope": "91Zr", "quadrupole_coupling_size_MHz": 32.3, "highest_NQR_line_MHz": 9.3}, "As": {"Vzz_1e21_V_per_m2": 2.28, "asymmetry": 0.67, "Vzz_axis": "towards a neighbouring Zr", "isotope": "75As", "quadrupole_coupling_size_MHz": 17.2, "highest_NQR_line_MHz": 9.2}}}, "ground_state": {"method": "r²SCAN", "program": "dft", "energy_above_hull_meV_per_atom": 0, "magnetic_order": "none"}, "notes_on_the_results": {"notes": ["By Löwdin's projections, As's p orbital along the axis of Vzz holds 1.28 electrons, and the two across it 1.29 each on average. These counts move charge from anions to cations, so they compare only between sites with like neighbours, and to about 0.03 electron. In our tests an imbalance of under 0.2 electron followed the gradient poorly.", "At Zr1, Zr2 and Zr3, a coarser mesh of k-points may change the gradient by up to a quarter, or by 0.04 × 10²¹ V/m² where it is small."]}, "run_times": {"this_property": ["r²SCAN single point with electric field gradients, 2 runs (32 atoms): 24 s (80 k-points) and 36 s (160 k-points) on 16 vCPUs (AMD EPYC).", "r²SCAN single point (32 atoms, 160 k-points): 65 s on 16 vCPUs (AMD EPYC).", "Together these used 33 vCPU-minutes."]}}